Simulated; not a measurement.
{"formula": "Yb2RhRuO6", "space_group": "C2/m", "property": "relaxed structure and formation energy", "method": {"name": "r²SCAN", "program": "our DFT code", "known_error": "On oxides and halides in our tests, it missed measured formation enthalpies by 0.07 eV per atom and volumes by 1% on average. Its competing phases and elements may have used any of our builds. Put on one zero, their energies agreed within 0.13 meV per atom in nine of ten, but about one magnetic run in fifty ended in another state."}, "notes": ["A learned potential took the relaxation's first steps, and DFT finished it. No distortion of lower symmetry was looked for, except any that an order of spins or orbitals brings, so the crystal may be unstable against one.", "The values with spin–orbit coupling rest on a further run, with no atom moved and the spins started along c. All the others leave it out. In our tests on six compounds, our DFT code and VASP differed by 0.01 eV per atom on average in the coupling's effect on the formation energy.", "The hull is built from a list of measured and predicted phases of these elements, in the same method. Most of those were relaxed by a learned potential and then loosely by DFT, which in a few left the potential's cell as it was.", "In our tests the cohesive energies of 22 transition metals missed by 0.4 eV per atom on average, and a compound carries its elements' errors in proportion.", "A label such as O1 counts that element's sites, in the structure's order.", "The formation energy is relative to fcc Yb, fcc Rh, hcp Ru and O₂ molecules.", "Our list of phases has no other structure of this formula, so none was compared.", "r²SCAN binds trivalent Yb too weakly, by about 0.6 eV for each Yb atom beyond its usual error, and divalent YbCl₂ by 0.4, in our tests against measurement. It also puts Yb's filled 4f levels too high, which narrows the gap of a compound of divalent Yb or closes it.", "The magnetic orders were compared without spin–orbit coupling, which is strong on Ru, and can change which is lowest.", "r²SCAN can give a metal moments that are too large, or that the real one lacks, and can choose the wrong order."], "caution": "Some of these results are doubtful; see the notes after them.", "values": {"formation_energy_eV_per_atom": -2.165, "energy_above_hull_meV_per_atom": 113, "cohesive_energy_eV_per_atom": 5.45, "band_gap_eV": 0.0, "states_at_fermi_level_per_eV_per_atom": 0.85, "unenhanced_sommerfeld_coefficient_mJ_per_K2_per_mol_of_atoms": 2.01, "density_g_per_cm3": 9.3, "volume_Å3_per_atom": 11.54, "magnetic_order": "ferromagnetic", "kind_of_order_is_decided_in_this_method": false, "net_moment_μB_per_formula_unit": 3.0, "formation_energy_with_spin_orbit_eV_per_atom": -2.182, "band_gap_with_spin_orbit_eV": 0.0, "states_at_fermi_level_with_spin_orbit_per_eV_per_atom": 0.88, "dimensions_of_bonding": 3, "is_polar": false, "nearest_neighbours_Å": {"Ru–O": 1.98, "Rh–O": 2.02, "Yb–O": 2.22}, "neighbours": {"Yb": "7 O (5 at 2.22 to 2.30 and 2 at 2.81 Å) [5 more O at 3.21 to 3.28 Å]", "Rh": "6 O (4 at 2.02 and 2 at 2.08 Å) [RhO₆ octahedron, angles 82 to 98°]", "Ru": "6 O (4 at 1.98 and 2 at 2.06 Å) [RuO₆ octahedron, angles 86 to 94°]", "O1": "1 Ru at 2.06 Å, 1 Rh at 2.08 Å and 3 Yb (1 at 2.22 and 2 at 2.81 Å)", "O2": "1 Ru at 1.98 Å, 1 Rh at 2.02 Å (Ru–O–Rh 147°) and 2 Yb at 2.27 and 2.30 Å"}, "shortest_distances_of_other_pairs_Å": {"Yb–Ru": 3.22, "Yb–Rh": 3.27, "Yb–Yb": 3.63, "Rh–Ru": 3.84}, "lowest_mixture_of_other_formulas": [{"formula": "Yb2Ru2O7", "space_group": "Fd-3m", "share_of_atoms": 0.55, "formation_energy_eV_per_atom": -2.269, "structure_is_from": "the Materials Project"}, {"formula": "YbRhO3", "space_group": "Pnma", "share_of_atoms": 0.333, "formation_energy_eV_per_atom": -2.224, "structure_is_by_analogy": true}, {"formula": "Yb2O3", "space_group": "Ia-3", "share_of_atoms": 0.083, "formation_energy_eV_per_atom": -3.469, "structure_is_from": "the Materials Project"}, {"formula": "Rh", "share_of_atoms": 0.033}], "energy_above_that_mixture_meV_per_atom": 113}, "structure": {"cell": {"a": 9.493, "b": 5.38, "c": 5.469, "beta": 124.3}, "sites": [["Yb", "4i", 0.2505, 0, 0.724], ["Rh", "2a", 0, 0, 0], ["Ru", "2d", 0, 0.5, 0.5], ["O", "4i", 0.2529, 0, 0.1314], ["O", "8j", 0.0733, 0.2479, 0.3294]], "relaxed_in": "r²SCAN", "before_relaxation": {"source": "a calculated one from the Alexandria database", "space_group": "C2/m", "cell": {"a": 9.437, "b": 5.431, "c": 5.511, "beta": 125.41}, "sites": [["Yb", "4i", 0.2505, 0, 0.7267], ["Rh", "2a", 0, 0, 0], ["Ru", "2d", 0, 0.5, 0.5], ["O", "4i", 0.2553, 0, 0.1429], ["O", "8j", 0.0657, 0.2516, 0.3203]]}}, "notes_on_the_results": {"notes": ["The states at the Fermi level are averaged over about 0.1 eV. Its bands overlap so little that this average may be what gives it most of them, so they and the Sommerfeld coefficient are only rough.", "Through its 7 O, Yb shares edges with 4 Yb, 3 Rh and 3 Ru, and corners with 2 Yb, 1 Rh and 1 Ru. Through its 6 O, Rh shares edges with 6 Yb, and corners with 2 Yb and 6 Ru. Through its 6 O, Ru shares edges with 6 Yb, and corners with 2 Yb and 6 Rh.", "The magnetic order is undecided, since the lowest states are too close to rank with confidence.", "Any gap is under 0.05 eV, as the valence and conduction bands touch or nearly do.", "With an open 4f shell on Yb, the crystal may really have a gap: in our tests r²SCAN left none in NaYbS₂, to which HSE06 gave 2.2 eV."]}, "run_times": {"relaxation_and_ground_state": ["The learned potential PET-MAD, first guess at the structure, which DFT may not use (10 atoms): 16 s on 4 vCPUs (Intel Xeon).", "Our DFT code, r²SCAN single point, 10 runs (10 atoms): from 8 s (162 k-points, light settings) to 32 s (162 k-points, spin-polarised, light settings) on 4 vCPUs (Intel Xeon), summing to 3.4 min.", "Our DFT code, r²SCAN single point, 14 runs (spin-polarised): from 9 s (20 atoms, 81 k-points, light settings) to 4.2 min (40 atoms, 256 k-points) on 16 vCPUs, summing to 11 min.", "Our DFT code, r²SCAN relaxation, 3 runs (spin-polarised): from 33 s (10 atoms, 7×7×7 k-mesh, 7 steps) to 2.2 min (40 atoms, 96 k-points, 6 steps) on 16 vCPUs, summing to 4.4 min.", "Our DFT code, r²SCAN single point with band energies, 2 runs (10 atoms, 1,024 k-points, spin-polarised): 26 s (bands at 476 k-points) and 37 s (bands at 16 k-points) on 16 vCPUs.", "Our DFT code, r²SCAN single point with density of states (10 atoms, 162 k-points, 1,296-point k-mesh for the density of states, spin-polarised): 29 s on 16 vCPUs (Intel Xeon).", "Our DFT code, r²SCAN+SOC single point with density of states (10 atoms, 162 k-points, 1,296-point k-mesh for the density of states): 88 s on 16 vCPUs (Intel Xeon).", "Together these used 5.2 vCPU-hours."]}}